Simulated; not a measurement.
{"formula": "RaPd(SeO3)2", "space_group": "C2/c", "property": "relaxed structure and formation energy", "method": {"name": "r²SCAN", "program": "dft", "known_error": "On oxides and halides in our tests, it missed measured formation enthalpies by 0.07 eV per atom and volumes by 1% on average."}, "notes": ["The values with spin–orbit coupling rest on a further run, with no atom moved. All the others leave it out.", "The hull is built from a list of measured and predicted phases of these elements, in the same method. Most of those were relaxed by a learned potential and then loosely by DFT, which in a few left the potential's cell as it was.", "In our tests the cohesive energies of 22 transition metals missed by 0.4 eV per atom on average, and a compound carries its elements' errors in proportion.", "A label such as O1 counts that element's sites, in the structure's order.", "The formation energy is relative to bcc Ra, fcc Pd (ferromagnetic in r²SCAN, unlike the real metal; the moments lower that metal by about 10 meV per Pd atom), trigonal Se and O₂ molecules.", "Our list of phases has no other structure of this formula, so none was compared.", "Nearly all the compounds of Ra from which the hull is built are copies of like elements' compounds, so a missing competing phase is likelier than usual.", "Radium has no stable isotope, so this crystal is radioactive.", "In our tests on compounds of Rh, Ir, Pd, Pt or Au with oxygen or a halogen, the gap in r²SCAN was typically 30 to 50% narrower than HSE06's, which may itself be too wide."], "values": {"formation_energy_eV_per_atom": -1.367, "energy_above_hull_meV_per_atom": 2, "cohesive_energy_eV_per_atom": 4.13, "band_gap_eV": 1.96, "gap_is_direct": false, "least_direct_gap_eV": 2.25, "density_g_per_cm3": 5.42, "volume_Å3_per_atom": 17.97, "magnetic_order": "none", "formation_energy_with_spin_orbit_eV_per_atom": -1.365, "band_gap_with_spin_orbit_eV": 1.95, "least_direct_gap_with_spin_orbit_eV": 2.21, "dimensions_of_bonding": 3, "is_polar": false, "nearest_neighbours_Å": {"Se–O": 1.68, "Pd–O": 2.01, "Ra–O": 2.8}, "neighbours": {"Ra": "10 O at 2.80 to 3.47 Å", "Pd": "4 O (2 at 2.01 and 2 at 2.03 Å) [PdO₄ square, angles 86 to 94°]", "Se": "3 O (1 at 1.68, 1 at 1.73 and 1 at 1.74 Å) [SeO₃ trigonal pyramid]", "O1": "1 Se at 1.73 Å, 1 Pd at 2.01 Å (Se–O–Pd 120°) and 1 Ra at 2.80 Å", "O2": "1 Se at 1.74 Å, 1 Pd at 2.03 Å (Se–O–Pd 114°) and 1 Ra at 3.12 Å", "O3": "1 Se at 1.68 Å and 3 Ra (1 at 2.86, 1 at 2.90 and 1 at 3.47 Å)"}, "shortest_distances_of_other_pairs_Å": {"Ra–Se": 3.78}, "lowest_mixture_of_other_formulas": [{"formula": "RaSe2O5", "space_group": "P2_1/c", "share_of_atoms": 0.8, "formation_energy_eV_per_atom": -1.565, "structure_is_by_analogy": true}, {"formula": "PdO", "space_group": "P4_2/mmc", "share_of_atoms": 0.2, "formation_energy_eV_per_atom": -0.586, "structure_is_from": "the Materials Project"}], "energy_above_that_mixture_meV_per_atom": 2}, "structure": {"cell": {"a": 8.369, "b": 5.254, "c": 16.349, "beta": 91.38}, "sites": [["Ra", "4e", 0, 0.0194, 0.25], ["Pd", "4a", 0, 0, 0], ["Se", "8f", 0.1312, 0.4914, 0.0909], ["O", "8f", 0.0294, 0.224, 0.5986], ["O", "8f", 0.032, 0.2878, 0.4196], ["O", "8f", 0.1778, 0.4533, 0.1906]], "relaxed_in": "r²SCAN", "before_relaxation": {"source": "a guess, made by putting other elements into another crystal's structure, with its cell estimated from like compounds, by learned potentials and a fit to DFT's volumes", "space_group": "C2/c", "cell": {"a": 8.318, "b": 5.337, "c": 16.112, "beta": 91.67}, "sites": [["Ra", "4e", 0, 0.013, 0.25], ["Pd", "4a", 0, 0, 0], ["Se", "8f", 0.1239, 0.4926, 0.0943], ["O", "8f", 0.0051, 0.2398, 0.5972], ["O", "8f", 0.0295, 0.2696, 0.4126], ["O", "8f", 0.1722, 0.4713, 0.1962]]}}, "notes_on_the_results": {"notes": ["DFT reaches this structure both by itself and after a learned potential has taken the relaxation's first steps. No distortion of lower symmetry was looked for, except any that an order of spins or orbitals brings, so the crystal may be unstable against one.", "Through its 10 O, Ra shares edges with 6 Ra, 2 Pd and 4 Se, and corners with 2 Se. Through its 4 O, Pd shares edges with 2 Ra, and corners with 4 Se. Through its 3 O, Se shares edges with 2 Ra, and corners with 1 Ra and 2 Pd.", "The relaxed crystal is itself among the listed phases, one built by analogy with a form of BaPdSe₂O₆.", "No moments survive from a start with parallel spins.", "The band gap is indirect, from Γ to the zone-boundary point k = (0.5, 0.5, 0). The least direct gap lies at a point near k = (0, 0.47, 0). Here k is in the reciprocal axes of the conventional cell."]}, "run_times": {"relaxation_and_ground_state": ["The learned potential PET-MAD, first guess at the structure, which DFT may not use (20 atoms): 19 s on 4 vCPUs (Intel Xeon).", "r²SCAN single point, 3 runs (20 atoms): from 21 s (16 k-points) to 85 s (24 k-points, spin-polarised) on 4 vCPUs (Intel Xeon), summing to 2.9 min.", "r²SCAN single point (20 atoms, 120 k-points): 34 s on 16 vCPUs (Intel Xeon).", "r²SCAN relaxation, 2 runs (20 atoms, 24 k-points): 63 s (12 steps) and 2.1 min (17 steps) on 16 vCPUs (Intel Xeon).", "r²SCAN relaxation (20 atoms, 16 k-points, 6 steps): 1.9 min on 4 vCPUs (Intel Xeon).", "r²SCAN single point with band energies, 2 runs (20 atoms, 24 k-points): 17 s (bands at 36 k-points) and 25 s (bands at 57 k-points) on 16 vCPUs (Intel Xeon).", "r²SCAN+SOC single point with band energies (20 atoms, 16 k-points, bands at 13 k-points): 1.8 min on 16 vCPUs (Intel Xeon).", "Together these used 2.0 vCPU-hours."]}}